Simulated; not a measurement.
{"formula": "HfTiO4", "space_group": "I4_1md", "property": "Pockels effect", "method": {"name": "r²SCAN perturbation theory for χ⁽²⁾, the Raman tensors, the Born charges and the vibrations at Γ, in a clamped cell at 0 K and at low optical frequency", "program": "The DFT code, with our own scripts for combining those by Veithen, Gonze and Ghosez's formula", "known_error": "The error of these figures isn't known, since our tests against measurement counted no such run."}, "notes": ["The values leave out spin–orbit coupling.", "The remaining notes are on the crystal's structure and ground state.", "The gap in r²SCAN is typically 20 to 30% too narrow, by our tests."], "structure": {"cell": {"a": 6.678, "c": 6.177}, "sites": [["Hf", "4a", 0, 0, 0], ["Ti", "4a", 0, 0, 0.4995], ["O", "8b", 0, 0.1923, 0.2641], ["O", "8b", 0, 0.1966, 0.7374]], "relaxed_in": "r²SCAN", "starting_structure": "a calculated one from the Alexandria database"}, "values": {"largest_r_pm_per_V": null, "largest_n3r_pm_per_V": null, "largest_n3r_over_the_permittivity_along_the_field_pm_per_V": null}, "ground_state": {"method": "r²SCAN", "program": "dft", "energy_above_hull_meV_per_atom": 50, "magnetic_order": "none"}, "notes_on_the_results": {"notes": ["This run failed a check, so its figures are only in these notes, as calculated, and aren't given as values. The clamped permittivity, which follows the same vibrations, rests on a polar vibration so soft, at 55 cm⁻¹, that a small error in the forces would change it by more than a fifth. That vibration's kinetic energy is 56% Ti, 23% Hf and 20% O.", "The electrons' response keeps r²SCAN's own gap, which is about 2.8 eV on its k-mesh, though a mesh can miss the band edges. The cell is clamped, as above its acoustic resonances, so the part that a piezoelectric strain adds is left out.", "r in pm/V, with its electrons' and its ions' parts in brackets, and x, y and z along a, b and c: r₅₁ = −20.9 (+0.04, −20.9), r₃₃ = −2.58 (−0.30, −2.29), r₁₃ = +1.48 (+0.04, +1.44), and symmetry gives the rest.", "The largest coefficient for any polarisation of the light and direction of the field is 20.9 pm/V, for light polarised at θ = 45° from z, at any φ, and a field at θ = 88° and at the light's φ. The clamped permittivity along that field is 446.", "Of that coefficient, taken as positive, the electrons give −0.03 pm/V and the ions +20.9. The ions' largest part comes from the vibration at 55 cm⁻¹ (+19.7 pm/V, with its kinetic energy 56% on Ti, 23% on Hf and 20% on O). An assumed error of 0.06 eV/Å² in the force constants could change the largest r by about 2.85 pm/V.", "The electrons' refractive index n at low frequency is 2.306 for light polarised across c and 2.463 along it. A field E changes the refractive index n by −n³rE/2.", "The product n³r reaches 283 pm/V, for about the same light and field as r.", "The ratio of n³r to the clamped permittivity along the field reaches 1.01 pm/V, for light polarised at θ = 35° from z, at any φ, and a field at θ = 20° and at the light's φ. There n is 2.409, the clamped permittivity is 110, and r is 7.93 pm/V, of which the electrons give +0.16 pm/V and the ions +7.76. The ions' largest part comes from the vibration at 55 cm⁻¹ (+6.37 pm/V, with its kinetic energy 56% on Ti, 23% on Hf and 20% on O). An assumed error of 0.06 eV/Å² in the force constants could change the r in the largest n³r over the permittivity by about 0.94 pm/V.", "The remaining notes are on the crystal's structure and ground state.", "Another structure of this formula, one from the Materials Project in space group P1, lies 21 meV per atom below the crystal."]}, "run_times": {"this_property": ["r²SCAN DFPT Raman tensors and χ⁽²⁾ with their ground state (12 atoms, 4×4×4 k-mesh, 5×5×5 k-mesh for the density and further k-points of its own for the field's response): 42 s on 16 vCPUs (AMD EPYC).", "r²SCAN DFPT Γ-point phonons, permittivity and Born charges with their ground state (12 atoms, 5×5×5 k-mesh, further k-points of its own for the field's response): 26 s on 16 vCPUs (AMD EPYC).", "r²SCAN DFPT Γ-point phonons with their ground state (12 atoms, 8×8×8 k-mesh): 61 s on 16 vCPUs (AMD EPYC).", "Together these used 34 vCPU-minutes."]}}